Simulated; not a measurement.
{"subject": "4H-SiC with P on 2.78% of the C sites (1.3×10²¹ cm⁻³)", "series": ["Dopants on 2.78% of the C sites of 4H-SiC (1.3×10²¹ cm⁻³)", "P on C in 4H-SiC"], "host": {"name": "4H-SiC", "space_group": "P6_3mc", "conventional_vectors_ang": {"a": [1.539, -2.665, 0.0], "b": [-3.078, 0.0, 0.0], "c": [0.0, 0.0, -10.077]}, "about": "Its lattice was relaxed beforehand in our DFT code, with r²SCAN.", "conduction_edge_at": "M", "valence_edge_at": "Γ"}, "cell": {"about": "One neutral dopant in a periodic cell with the undoped lattice, so the dopants form an ordered array, all of them substitutional, with no pairs, clusters or compensating defects. It doesn't show whether so much can be dissolved, or how much of it would be active in a real sample. In particular, one neutral dopant can't form a negative DX centre by taking another's electron.", "formula": "Si36C35P", "nearest_dopants_apart_ang": 9.2, "vectors_ang": [[9.233, 0.0, 0.0], [-4.617, 7.996, 0.0], [0.0, 0.0, 10.077]]}, "structure": {"method": "r²SCAN in VASP 6.6.1 (our patched build), on a k-mesh of 3×3×3, through Γ, with our own optimiser. PBEsol first relaxed 12 starts with no symmetry in a cell of 72 atoms: the dopant on each of the 2 distinct sites, and on the best one or two, with its neighbours moved out or in, with a bond broken in either of two ways, and shaken. r²SCAN then relaxed the lowest few there, each with the symmetry that it nearly had, and the best once more with no symmetry and a bond stretched. A form with less symmetry is taken only if it's lower by about 0.03 eV. In r²SCAN, a dopant whose valence differs from the replaced atom's began with a moment, and unless one is given lost it, or was lower without it. A hybrid's own relaxation, which wasn't run, might trap a carrier that this leaves free.", "site": "C 2b, beside 4 Si (hexagonal)", "point_group": "3m", "keeps_the_site's_symmetry": true, "dopant's_move_ang": 0.0, "bonds_ang": ["Si 2.132", "Si 2.132", "Si 2.132", "Si 2.151"], "the_replaced_atom's_bonds_ang": ["Si 1.883", "Si 1.883", "Si 1.883", "Si 1.895"], "atoms_near_the_dopant_ang": ["P 0.000 0.000 0.000", "Si 1.738 1.004 0.720", "Si -1.738 1.004 0.720", "Si 0.000 -2.007 0.720", "Si 0.000 0.000 -2.151", "C -1.552 2.695 -0.001", "C 1.557 -2.692 -0.001", "C 3.110 -0.003 -0.001", "C 1.552 2.695 -0.001", "C -3.110 -0.003 -0.001", "C -1.557 -2.692 -0.001", "C 1.561 0.901 2.561", "C -1.561 0.901 2.561", "C 0.000 -1.803 2.561", "C 1.564 0.903 -2.572", "C -1.564 0.903 -2.572", "C 0.000 -1.806 -2.572", "Si 0.000 3.560 0.634", "Si 3.083 -1.780 0.634", "Si -3.083 -1.780 0.634", "Si -1.542 2.668 -1.901", "Si 1.540 -2.670 -1.901", "Si 3.082 0.001 -1.901", "Si 1.542 2.668 -1.901", "Si -3.082 0.001 -1.901", "Si -1.540 -2.670 -1.901", "Si 1.549 -0.894 3.149", "Si 0.000 1.789 3.149", "Si -1.549 -0.894 3.149"], "other_forms": [{"energy_over_it_eV": 0.02, "site": "C 2a, beside 4 Si (quasi-cubic)", "point_group": "3m", "keeps_the_site's_symmetry": true, "dopant's_move_ang": 0.02, "bonds_ang": ["Si 2.133", "Si 2.133", "Si 2.133", "Si 2.145"]}], "notes": ["Another site or form lies close, and the other methods might prefer it."]}, "lattice_strain": {"method": "r²SCAN in VASP 6.6.1 (our patched build): the doped cell's stress, less the undoped cell's and corrected for the plane waves' cutoff and the forces left on its atoms, over the host's stiffness. This is the strain that would free the cell, to first order, averaged over the dopant's orientations. It includes the free carriers' own effect. The bands below are at the undoped lattice, and the gap's further change is the undoped host's under this strain, in r²SCAN.", "known_error": "Against measured lattices, for 17 dopants in Si, Ge, diamond, GaAs, GaSb and two oxides, the median error in the strain over the dopants' density was 0.25 Å³, or 9%, with every sign right, which passed our check. In those oxides, Nb's in SrTiO₃ was 1% too large, and Sn's in In₂O₃ 37% too small. It has no layered host.", "mean_linear_strain_percent": 0.561, "by_axis_percent": {"across c": 0.55, "along c": 0.583}, "linear_strain_over_the_dopants'_density_ang3": 4.17, "gap's_further_change_eV": -0.01}, "bands": {"method": "Each method is a self-consistent run in VASP 6.6.1 (our patched build) on the structure above, with a Gaussian smearing of 0.08 eV and no spin–orbit coupling. Our own script unfolds its orbitals by projecting them on the host's Bloch states. A doped cell's band edge is where most of the weight of the host's edge state has gone, so the dopant's own states may lie in the gap beyond it. Where the dopant splits degenerate states, an edge or valley is the mean of those that fold onto one k-point of the cell. Changes are from the same cell with no dopant, and an edge's own shift is against the mean potential at the cores of the host's atoms beyond the dopant's neighbours. A share on an atom is that of the weight within all the atoms' spheres. Carriers count as free where over half of their orbital (or 35%, if that gives a whole number of them) lies on the host's few states nearest the edge, or nearly all on its nearest dozen, and the edge itself holds some. Two filled orbitals that share one such state evenly count as one. The plane waves reach 430 eV, with the PAW files C_GW, P_GW and Si_GW. The undoped host's Fermi surface for that many carriers comes from fine k-meshes of its primitive cell, in the same method, at 0 K, and gives the rigid bands' values. The unfolded band's shift and slope at 4 pairs of k-points then give the values with the dopant, and those with the same carriers in a uniform background in its place. Those points lie away from the array's Bragg planes, on HSE06's surface for the nearest of 0.5, 1, 2 or 3 carriers in the cell. An ordered array also slows an orbital just by mixing in the host's states that it folds nearby, as a random alloy wouldn't. So the slope is divided by that which the same mixture of up to 14 of the nearest would have in the rigid bands. The Fermi level and the edges keep the array's repulsion between those states, except among nearly level ones, whose mean is taken. The optical mass is ne²/ε₀ωp², with ωp unscreened, so a measured plasma edge lies lower by about √ε∞. It has no enhancement by phonons. None of these functionals has the carriers' dynamical screening, which narrows a real doped crystal's gap, and only the hybrid has part of their exchange. The array folds host states near the conduction edge onto each other, and the dopant's self-consistent potential mixes them. The scattering potential is the root-mean-square matrix element between those that first become nearly level, about 0.40 eV from the edge and 0.79 Å⁻¹ apart, times the cell's volume. Where a second band is nearly level at the same wavevector, the mean includes the element with it too, which may be zero by symmetry. In the Born approximation the rate of scattering between them goes as its square. It isn't a mobility, and says nothing of scattering between other states. It's left out where the dopant mixes them strongly with further levels.", "known_error": "The masses missed our check against measured plasma energies: for 10 pairs of host and dopant, HSE06's median error was 32%, and the meta-GGAs' 19 to 34%. In HSE06, Mo in In₂O₃ got no mass, and counts as a miss. P in Ge was within 1%, Sn in In₂O₃ about 10% too light, C in GaAs 45% too heavy, and Nb in SrTiO₃ 65% too light. Two labs' masses for Al in ZnO themselves differ by a factor of 1.8. The rise of the absorption edge, or of the Fermi level over the valence edge, missed our check: for 10 donors in oxides and GaN, HSE06's was always above the measured one, by a median of 0.24 eV, or 82%, and the meta-GGAs' by 0.23 to 0.29 eV. It had the right order in 39 of the 41 pairs of one lab's samples that differ by over 0.05 eV. The gap's narrowing by carriers missed our check: for Si in β-Ga₂O₃ and Zn in GaAs, HSE06 gave only about 12% of that inferred from measurements, and the meta-GGAs about 5%. In our tests on F in ZnO and Al in Si, a cutoff of 620 eV with finer grids moved the meta-GGAs' change of gap, Fermi level and mass by at most 1%. For Al in 54 atoms of Si, a finer k-mesh moved HSE06's by 3%, 1% and under 1%. The array's shape matters. For 147 dopants in two shapes of cell, scaled to one concentration, r²SCAN's change of gap differed by a median of 0.012 eV (28% of it), and for one in ten by over 0.04 eV, or more than its own size. Between two shapes of cell, for 120 donors and acceptors in r²SCAN, the dopant's effect on the Fermi level differed by a median of 0.006 eV (2% of its depth), and for one in ten by over 0.04 eV (9%). Its effect on the mass differed by under 4% of the mass for nine in ten.", "HSE06, a screened hybrid": {"k_mesh": "2×2×2, shifted off Γ", "spin": "It was run without spin.", "outcome": "Each dopant gives 1 free electron to the host's conduction band, or 1.3×10²¹ cm⁻³.", "undoped_gap_eV": 3.137, "gap_change_eV": -0.178, "conduction_edge": {"shift_eV": -0.164, "weight_kept_percent": 98, "on_the_dopant_percent": 2.8}, "valence_edge": {"shift_eV": 0.014, "weight_kept_percent": 96, "on_the_dopant_percent": 5.5}, "free_electrons": {"with_the_dopant": {"fermi_level_above_the_conduction_edge_eV": 0.353, "fermi_level_above_the_valence_edge_eV": 3.312, "optical_mass_in_electron_masses": 0.431, "unscreened_plasma_energy_eV": 2.07}, "undoped_in_a_uniform_background": {"gap_change_eV": -0.046, "fermi_level_above_the_conduction_edge_eV": 0.384, "optical_mass_in_electron_masses": 0.426, "unscreened_plasma_energy_eV": 2.08}, "undoped_with_rigid_bands": {"fermi_level_above_the_conduction_edge_eV": 0.377, "optical_mass_in_electron_masses": 0.432, "optical_mass_by_axis": {"across c": 0.364, "along c": 0.691}, "unscreened_plasma_energy_eV": 2.07, "states_at_the_fermi_level_per_eV_cm3": 7.6e+21}}, "band_at_the_fermi_surface": {"slope_over_the_undoped_band's": 1.0, "at_each_pair_of_k_points": [0.96, 1.02, 1.01, 1.01], "with_only_the_seven_nearest_put_down_to_the_array": 1.0, "with_the_array's_own_slowing": 0.95, "weight_kept_percent": 93, "on_the_dopant_percent": 3.3, "mostly_in_its_shell": "d", "on_the_replaced_atom_when_undoped_percent": 0.7}, "scattering_potential_for_electrons_eV_ang3": 44.0}, "r²SCAN, a meta-GGA": {"k_mesh": "6×6×6, shifted off Γ", "spin": "It was run without spin.", "outcome": "Each dopant gives 1 free electron to the host's conduction band, or 1.3×10²¹ cm⁻³.", "undoped_gap_eV": 2.605, "gap_change_eV": -0.135, "conduction_edge": {"shift_eV": -0.132, "weight_kept_percent": 98, "on_the_dopant_percent": 2.9}, "valence_edge": {"shift_eV": 0.004, "weight_kept_percent": 97, "on_the_dopant_percent": 5.0}, "free_electrons": {"with_the_dopant": {"fermi_level_above_the_conduction_edge_eV": 0.346, "fermi_level_above_the_valence_edge_eV": 2.816, "optical_mass_in_electron_masses": 0.449, "unscreened_plasma_energy_eV": 2.03}, "undoped_in_a_uniform_background": {"gap_change_eV": -0.012, "fermi_level_above_the_conduction_edge_eV": 0.379, "optical_mass_in_electron_masses": 0.442, "unscreened_plasma_energy_eV": 2.05}, "undoped_with_rigid_bands": {"fermi_level_above_the_conduction_edge_eV": 0.378, "optical_mass_in_electron_masses": 0.442, "optical_mass_by_axis": {"across c": 0.375, "along c": 0.691}, "unscreened_plasma_energy_eV": 2.05, "states_at_the_fermi_level_per_eV_cm3": 7.7e+21}, "rigid_bands'_change_with_spin_orbit_coupling": {"fermi_level's_depth_eV": 0.0, "optical_mass_percent": 0}}, "band_at_the_fermi_surface": {"slope_over_the_undoped_band's": 0.99, "at_each_pair_of_k_points": [0.91, 1.01, 0.99, 1.0], "with_only_the_seven_nearest_put_down_to_the_array": 0.98, "with_the_array's_own_slowing": 0.93, "weight_kept_percent": 92, "on_the_dopant_percent": 3.4, "mostly_in_its_shell": "d", "on_the_replaced_atom_when_undoped_percent": 0.7}, "scattering_potential_for_electrons_eV_ang3": 43.0}, "TASK, a meta-GGA made for band gaps": {"k_mesh": "6×6×6, shifted off Γ", "spin": "It was run without spin.", "outcome": "Each dopant gives 1 free electron to the host's conduction band, or 1.3×10²¹ cm⁻³.", "undoped_gap_eV": 2.955, "gap_change_eV": -0.175, "conduction_edge": {"shift_eV": -0.166, "weight_kept_percent": 98, "on_the_dopant_percent": 3.1}, "valence_edge": {"shift_eV": 0.009, "weight_kept_percent": 97, "on_the_dopant_percent": 5.2}, "free_electrons": {"with_the_dopant": {"fermi_level_above_the_conduction_edge_eV": 0.393, "fermi_level_above_the_valence_edge_eV": 3.173, "optical_mass_in_electron_masses": 0.434, "unscreened_plasma_energy_eV": 2.07}, "undoped_in_a_uniform_background": {"gap_change_eV": -0.035, "fermi_level_above_the_conduction_edge_eV": 0.433, "optical_mass_in_electron_masses": 0.426, "unscreened_plasma_energy_eV": 2.09}, "undoped_with_rigid_bands": {"fermi_level_above_the_conduction_edge_eV": 0.431, "optical_mass_in_electron_masses": 0.427, "optical_mass_by_axis": {"across c": 0.368, "along c": 0.628}, "unscreened_plasma_energy_eV": 2.08, "states_at_the_fermi_level_per_eV_cm3": 7.2e+21}}, "band_at_the_fermi_surface": {"slope_over_the_undoped_band's": 0.98, "at_each_pair_of_k_points": [0.86, 1.04, 1.0, 1.0], "with_only_the_seven_nearest_put_down_to_the_array": 0.98, "with_the_array's_own_slowing": 0.92, "weight_kept_percent": 91, "on_the_dopant_percent": 3.5, "mostly_in_its_shell": "d", "on_the_replaced_atom_when_undoped_percent": 0.7}, "scattering_potential_for_electrons_eV_ang3": 50.0}, "LAK, a meta-GGA made for gaps and bonding": {"k_mesh": "6×6×6, shifted off Γ", "spin": "It was run without spin.", "outcome": "Each dopant gives 1 free electron to the host's conduction band, or 1.3×10²¹ cm⁻³.", "undoped_gap_eV": 3.008, "gap_change_eV": -0.177, "conduction_edge": {"shift_eV": -0.171, "weight_kept_percent": 98, "on_the_dopant_percent": 3.1, "split_between": [{"shift_eV": -0.19, "weight_percent": 88}, {"shift_eV": -0.004, "weight_percent": 10}]}, "valence_edge": {"shift_eV": 0.006, "weight_kept_percent": 97, "on_the_dopant_percent": 4.9}, "free_electrons": {"with_the_dopant": {"fermi_level_above_the_conduction_edge_eV": 0.329, "fermi_level_above_the_valence_edge_eV": 3.16, "optical_mass_in_electron_masses": 0.462, "unscreened_plasma_energy_eV": 2.0}, "undoped_in_a_uniform_background": {"gap_change_eV": -0.034, "fermi_level_above_the_conduction_edge_eV": 0.372, "optical_mass_in_electron_masses": 0.453, "unscreened_plasma_energy_eV": 2.02}, "undoped_with_rigid_bands": {"fermi_level_above_the_conduction_edge_eV": 0.37, "optical_mass_in_electron_masses": 0.455, "optical_mass_by_axis": {"across c": 0.386, "along c": 0.704}, "unscreened_plasma_energy_eV": 2.02, "states_at_the_fermi_level_per_eV_cm3": 7.9e+21}}, "band_at_the_fermi_surface": {"slope_over_the_undoped_band's": 0.98, "at_each_pair_of_k_points": [0.91, 1.01, 0.99, 1.0], "with_only_the_seven_nearest_put_down_to_the_array": 0.98, "with_the_array's_own_slowing": 0.9, "weight_kept_percent": 88, "on_the_dopant_percent": 3.6, "mostly_in_its_shell": "d", "on_the_replaced_atom_when_undoped_percent": 0.7}, "scattering_potential_for_electrons_eV_ang3": 56.0}, "agreement": "The methods agree on the number of free carriers. At the undoped lattice the gap narrows in HSE06, r²SCAN, TASK and LAK. Against the rigid bands', the optical mass changes by no more than 8% in HSE06, r²SCAN, TASK and LAK."}, "run_times": ["PBEsol relaxation of a doped cell in VASP, 12 runs (72 atoms): 135 to 414 s each on 8 vCPUs (AMD EPYC, Intel Xeon).", "r²SCAN relaxation of a doped cell in VASP, 3 runs (72 atoms): 551 to 1,939 s each on 32 vCPUs (AMD EPYC).", "r²SCAN bands of the doped cell in VASP (72 atoms): 832 s on 32 vCPUs (AMD EPYC).", "r²SCAN stress of the doped cell in VASP (72 atoms): 763 s on 32 vCPUs (AMD EPYC).", "r²SCAN stress of the undoped cell in VASP (72 atoms): 927 s on 32 vCPUs (AMD EPYC).", "r²SCAN bands of the undoped cell in VASP (72 atoms): 363 s on 32 vCPUs (AMD EPYC).", "r²SCAN bands of the undoped cell with carriers in a uniform background in VASP (72 atoms): 500 s on 32 vCPUs (AMD EPYC).", "TASK bands of the doped cell in VASP (72 atoms): 676 s on 32 vCPUs (Intel Xeon).", "TASK bands of the undoped cell in VASP (72 atoms): 345 s on 32 vCPUs (Intel Xeon).", "TASK bands of the undoped cell with carriers in a uniform background in VASP (72 atoms): 587 s on 32 vCPUs (AMD EPYC).", "LAK bands of the doped cell in VASP (72 atoms): 587 s on 32 vCPUs (AMD EPYC).", "LAK bands of the undoped cell in VASP (72 atoms): 442 s on 32 vCPUs (AMD EPYC).", "LAK bands of the undoped cell with carriers in a uniform background in VASP (72 atoms): 535 s on 32 vCPUs (AMD EPYC).", "HSE06 bands of the doped cell in VASP (72 atoms): 2,120 s on 32 vCPUs (AMD EPYC).", "HSE06 bands of the undoped cell in VASP (72 atoms): 2,150 s on 32 vCPUs (AMD EPYC).", "HSE06 bands of the undoped cell with carriers in a uniform background in VASP (72 atoms): 3,187 s on 32 vCPUs (Intel Xeon)."]}